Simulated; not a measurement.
{"formula": "RbUTaO6", "space_group": "Imma", "property": "refractive index and optical absorption", "method": {"name": "r²SCAN with spin–orbit coupling, by independent particles, with the shift that would give HSE06's gap without the coupling, and without excitons, local fields or phonons", "program": "dft", "known_error": "In our tests it missed 15 measured gaps of compounds of Tl, Pb or Bi by 0.4 eV on average, mostly too low, and eight refractive indices were 4% too high."}, "notes": ["Each transition is smeared by 0.1 eV, which limits how well an onset is placed.", "The remaining notes are on the crystal's structure and ground state.", "Where empty 5f levels set the gap, that in r²SCAN can be far narrower than a hybrid functional's, and we haven't tested it against measurement.", "With spin–orbit coupling a gap in r²SCAN is usually too narrow, so it needn't be nearer the real one than the gap without."], "caution": "Some of these results are doubtful; see the notes after them.", "values": {"refractive_index_at_long_wavelengths": 1.97, "electronic_permittivity": 3.88, "refractive_index_at_589_nm": 2.03, "refractive_index_at_589_nm_by_polarisation": {"along a": 2.04, "along b": 2.03, "along c": 2.02}, "birefringence_at_long_wavelengths": 0.025, "birefringence_at_589_nm": 0.029, "abbe_number": 21, "onset_of_direct_absorption_at_1_per_μm_eV": 3.48, "onset_above_band_gap_eV": 0.22, "onset_of_direct_absorption_at_10_per_μm_eV": 4.37, "direct_absorption_at_589_nm_per_μm": 0, "efficiency_of_an_ideal_solar_cell_0.5_μm_thick_by_direct_absorption_percent": 1.2}, "structure": {"cell": {"a": 7.438, "b": 7.846, "c": 10.717}, "sites": [["Rb", "4e", 0, 0.25, 0.5989], ["U", "4a", 0, 0, 0], ["Ta", "4c", 0.25, 0.25, 0.25], ["O", "4e", 0, 0.25, 0.305], ["O", "4e", 0, 0.25, 0.9259], ["O", "16j", 0.197, 0.0694, 0.1246]], "relaxed_in": "r²SCAN", "starting_structure": "a calculated one from the Alexandria database"}, "ground_state": {"method": "r²SCAN", "program": "dft", "energy_above_hull_meV_per_atom": 22, "magnetic_order": "none"}, "notes_on_the_results": {"notes": ["Every transition is moved up by 1.55 eV, which without the coupling would make the least direct gap 3.59 eV, as in HSE06. The coupling narrows r²SCAN's least direct gap by 0.31 eV, to 1.72 eV, which the shift makes 3.28 eV. It narrows r²SCAN's band gap by 0.33 eV, and the same change turns the 3.59 eV in HSE06 into 3.26 eV.", "Some polarisation reaches 1 per μm at 3.41 eV, and at 3.87 eV all of them do, a spread of 0.45 eV. By axis, it is first reached at 3.55 eV along a, 3.41 eV along b and 3.87 eV along c. In between, the strongest absorption falls back to 1.7 per μm, at 3.83 eV.", "Up to 10 eV, the mean ε₂, smoothed by 0.1 eV, has peaks of 4.0 at 6.1 eV and 4.5 at 7.9 eV.", "Without the coupling, by the same functional and shift, absorption would reach 1 per μm at 4.16 eV, which is 0.57 eV above its band gap of 3.59 eV; the index at 589 nm would be 2.04; the Abbe number would be 22.2; a film's efficiency would be 0.0%.", "With an empty 5f shell, the real absorption can begin far under HSE06's gap. UO₃'s begins about 1 eV under it (Wei et al., Chem. Sci. 16, 6744, 2025), and uranyl salts absorb from 2.5 eV (Skrodzki et al., Sci. Rep. 8, 11629, 2018), though our HSE06 gives UO₂F₂ a gap of 5.0 eV. r²SCAN misplaces the f levels of uranium, so the transitions from or to them are unreliable."]}, "run_times": {"this_property": ["HSE06 single point with band energies (18 atoms, 3×3×3 k-mesh, bands at 7 k-points): 75 s on 16 vCPUs (AMD EPYC).", "r²SCAN+SOC single point with band energies (18 atoms, 3×3×3 k-mesh, with a search for the band edges over many further k-points): 10 s on 16 vCPUs (AMD EPYC).", "r²SCAN+SOC single point with independent-particle optics (18 atoms, 4×4×4 k-mesh, 12×12×12 k-mesh for the optics, 194 empty bands): 35 min on 32 vCPUs (Intel Xeon).", "r²SCAN single point with independent-particle optics (18 atoms, 4×4×4 k-mesh, 12×12×12 k-mesh for the optics, 169 bands): 2.5 min on 16 vCPUs (Intel Xeon).", "r²SCAN single point with independent-particle optics (18 atoms, 72 k-points, 36-point k-mesh for the optics, 169 bands, k·p interpolation between the k-points): 91 s on 4 vCPUs (AMD EPYC).", "Together these used 20 vCPU-hours."]}}